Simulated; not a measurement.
{"formula": "Sr2MnPt4Si3", "space_group": "P-4m2", "property": "Bader charges", "method": {"name": "r²SCAN, with Bader's analysis of the density", "program": "our DFT code", "known_error": "In our tests on over 100 crystals, our DFT code's and VASP's mean charges of an element differed by 0.01 e in the median, and by about 0.3 e at most, in perchlorates, where our DFT code's match a calculation with all the electrons."}, "notes": ["Sites are numbered by element in the order of the structure's list, and are given only where an element's atoms differ by 0.05 e or more.", "A Bader charge is not an oxidation state: in a salt it's usually smaller, and in an alloy it also counts how the atoms share the space.", "Our own script averages the atoms' charges, and gives any maximum of the density on a bond between two like atoms of a non-metal or metalloid to those atoms.", "Electrons between the atoms, as in an electride, count as an atom's unless the density has a maximum there.", "The values leave out spin–orbit coupling.", "The remaining notes are on the crystal's structure and ground state.", "r²SCAN can give a metal moments that are too large, or that the real one lacks, and can choose the wrong order."], "structure": {"cell": {"a": 4.327, "c": 9.981}, "sites": [["Sr", "2g", 0, 0.5, 0.2504], ["Mn", "1a", 0, 0, 0], ["Pt", "1c", 0.5, 0.5, 0.5], ["Pt", "1d", 0, 0, 0.5], ["Pt", "2g", 0, 0.5, 0.8666], ["Si", "1b", 0.5, 0.5, 0], ["Si", "2g", 0, 0.5, 0.6232]], "relaxed_in": "r²SCAN", "starting_structure": "a calculated one from the Alexandria database"}, "values": {"mean_charges_e": {"Sr": 1.41, "Mn": 0.82, "Pt": -1.43, "Si": 0.69}, "charges_of_unlike_sites_e": {"Pt1": -1.2, "Pt2": -1.22, "Pt3": -1.65, "Si1": 0.4, "Si2": 0.84}, "mean_basin_volumes_Å3": {"Sr": 16.8, "Mn": 12.5, "Pt": 24.8, "Si": 13.8}}, "ground_state": {"method": "r²SCAN", "program": "our DFT code", "energy_above_hull_meV_per_atom": 46, "magnetic_order": "antiferromagnetic"}, "run_times": {"this_property": ["Our DFT code, r²SCAN single point with Bader charges (20 atoms, 243 k-points, spin-polarised): 70 s on 16 vCPUs (Intel Xeon)."]}}